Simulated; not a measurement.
{"formula": "WMoS4", "space_group": "Cmm2", "property": "second-order optical susceptibility", "method": {"name": "r²SCAN perturbation theory to third order, for the electrons at low frequency with the ions held, on the structure from r²SCAN+rVV10", "program": "The DFT code, with our own scripts for the figures over directions", "known_error": "In our tests on CdTe, ZnGeP₂, GaAs and ZnO, whose gaps in r²SCAN are under 1.5 eV, the largest entries were 1.2, 1.2, 1.35 and 3.2 times those measured with infrared light (ZnO's by Zu et al., arXiv:2304.14532), and a smaller entry was far rougher."}, "notes": ["The response has local fields but no excitons, and keeps r²SCAN's own gap, which is about 1.2 eV on its k-mesh, though a mesh can miss the band edges.", "d is half of χ⁽²⁾, in Voigt's notation with x, y and z along a, b and c. Symmetry, and Kleinman's at low frequency, gives the entries that aren't listed, and all change sign in the inverted crystal.", "A powder's d is Kurtz and Perry's root mean square over orientations, which ignores phase matching. The largest d is a size, without its sign.", "The values leave out spin–orbit coupling."], "caution": "The crystal's structure or ground state is in some doubt; see the notes after the results.", "values": {"powder_d_pm_per_V": 9.31, "largest_d_with_pump_and_harmonic_polarised_alike_pm_per_V": 15.1, "light_polarised_for_that_d": "at θ = 58° from z and φ = 0° from x", "d_pm_per_V": {"d31": 14.4, "d33": -9.51, "d32": -1.8}, "refractive_indices_for_light_polarised": {"along a": 3.725, "along b": 2.305, "along c": 3.696}, "miller_ratio_pm_per_V": 0.009}, "structure": {"cell": {"a": 3.179, "b": 12.644, "c": 5.488}, "sites": [["W", "2a", 0, 0, 0], ["Mo", "2b", 0, 0.5, 0.4978], ["S", "4e", 0, 0.1233, 0.3318], ["S", "4e", 0, 0.3769, 0.833]], "relaxed_in": "r²SCAN+rVV10", "starting_structure": "a calculated one from the Open Quantum Materials Database"}, "ground_state": {"method": "r²SCAN+rVV10", "program": "dft", "energy_above_hull_meV_per_atom": 3, "magnetic_order": "none"}, "notes_on_the_results": {"notes": ["Miller's ratio is the powder's d over the cube of the mean linear susceptibility. The run bounds its own numerical error at 0.11 pm/V in an entry of d.", "The remaining notes are on the crystal's structure and ground state.", "In a separate calculation of its elastic constants at 0 K, a strain lowered the structure's energy, so it came out mechanically unstable. These values are for it undistorted.", "At its size, the gap in r²SCAN+rVV10 is typically 20 to 40% too narrow, by our tests, and can be under half the real one."]}, "run_times": {"this_property": ["r²SCAN DFPT Raman tensors and χ⁽²⁾ with their ground state (6 atoms, 245 k-points, 1,352-point k-mesh for the density and further k-points of its own for the field's response): 1.9 min on 16 vCPUs (AMD EPYC)."]}}